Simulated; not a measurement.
{"formula": "ZrFeIr4Zn2", "space_group": "P4/mmm", "property": "electric field gradients and quadrupole couplings", "method": {"name": "r²SCAN", "program": "dft", "known_error": "These runs use the DFT code's usual PAW data, as the ground state did."}, "notes": ["The gradients are for atoms at rest. Vzz is the tensor's principal value of largest size. A coupling is the size of eQVzz/h, for the isotope's tabulated quadrupole moment Q (Stone, IAEA, INDC(NDS)-0833, 2021). A site's number counts its element's sites in the structure's order.", "Spin–orbit coupling is left out, which can move the gradients at and beside Ir. In our tests it moved some heavy elements' by next to nothing, and Bi's in Bi₂Se₃ by over half.", "The gradients are those of the magnetic state, whose order, uneven filling of the orbitals or slight distortion can give a site a gradient or an asymmetry that the structure's symmetry forbids. Where it makes a site's atoms differ, the largest is given. An NQR line leaves out the hyperfine field of that order, which would split it.", "The remaining notes are on the crystal's structure and ground state.", "r²SCAN puts the magnetic metals Cr, Fe and Co too low in energy beside many of their compounds, so one that has been made can seem unstable, most of all where that element is among its competing phases.", "r²SCAN can give a metal moments that are too large, or that the real one lacks, and can choose the wrong order."], "caution": "Some of these results are doubtful; see the notes after them.", "values": {"sites": {"Zr": {"Vzz_1e21_V_per_m2": 0.22, "asymmetry": 0.0, "isotope": "91Zr", "quadrupole_coupling_size_MHz": 0.955, "highest_NQR_line_MHz": 0.286}, "Fe": {"Vzz_1e21_V_per_m2": 0.05, "asymmetry": 0.0}, "Ir": {"Vzz_1e21_V_per_m2": -3.97, "asymmetry": 0.59, "Vzz_axis": "at right angles to c", "isotope": "191Ir", "quadrupole_coupling_size_MHz": 78.2, "highest_NQR_line_MHz": 41.3}, "Zn1": {"Vzz_1e21_V_per_m2": -0.51, "asymmetry": 0.0, "isotope": "67Zn", "quadrupole_coupling_size_MHz": 1.51, "highest_NQR_line_MHz": 0.452}, "Zn2": {"Vzz_1e21_V_per_m2": 0.75, "asymmetry": 0.0, "isotope": "67Zn", "quadrupole_coupling_size_MHz": 2.21, "highest_NQR_line_MHz": 0.664}}}, "structure": {"cell": {"a": 4.324, "c": 6.217}, "sites": [["Zr", "1a", 0, 0, 0], ["Fe", "1d", 0.5, 0.5, 0.5], ["Ir", "4i", 0, 0.5, 0.2659], ["Zn", "1b", 0, 0, 0.5], ["Zn", "1c", 0.5, 0.5, 0]], "relaxed_in": "r²SCAN", "starting_structure": "a calculated one from the Open Quantum Materials Database"}, "ground_state": {"method": "r²SCAN", "program": "dft", "energy_above_hull_meV_per_atom": 33, "magnetic_order": "ferromagnetic"}, "notes_on_the_results": {"notes": ["By Löwdin's projections in the DFT code, Ir's d orbitals hold 8.23 electrons, and dxy + dx²−y² − (dxz + dyz)/2 − dz² is 0.00, with z along the axis of Vzz. These counts move charge from anions to cations, so they compare only between sites with like neighbours, and to about 0.03 electron. A positive imbalance makes Vzz more positive, but uneven p orbitals, which aren't counted, often outweigh it.", "The gradient at Ir is less sure than the known error says.", "At Zr, Fe, Zn1 and Zn2, a coarser mesh of k-points may change the gradient by up to a quarter, or by 0.04 × 10²¹ V/m² where it is small."]}, "run_times": {"this_property": ["r²SCAN single point with electric field gradients (8 atoms, 3,388 k-points, spin-polarised): 45 s on 16 vCPUs (Intel Xeon).", "r²SCAN single point with electric field gradients on a coarser k-mesh as a check (8 atoms, 1,620 k-points, spin-polarised): 2.1 min on 4 vCPUs (Intel Xeon).", "r²SCAN single point (8 atoms, 720 k-points, spin-polarised): 47 s on 4 vCPUs (AMD EPYC).", "Together these used 24 vCPU-minutes."]}}